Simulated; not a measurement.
{"formula": "NaLi4I5", "space_group": "I4/mmm", "property": "relaxed structure and formation energy", "method": {"name": "r²SCAN+rVV10", "program": "our DFT code"}, "notes": ["A learned potential took the relaxation's first steps, and DFT finished it. No distortion of lower symmetry was looked for, except any that an order of spins or orbitals brings, so the crystal may be unstable against one.", "The values with spin–orbit coupling rest on a further run, with no atom moved. All the others leave it out. In our tests on six compounds, our DFT code and VASP differed by 0.01 eV per atom on average in the coupling's effect on the formation energy.", "The hull is built from a list of measured and predicted phases of these elements, in the same method. Most of those were relaxed by a learned potential and then loosely by DFT, which in a few left the potential's cell as it was.", "A label such as Li1 counts that element's sites, in the structure's order.", "The formation energy is relative to bcc Na, bcc Li and solid I₂.", "Our list of phases has no other structure of this formula, so none was compared.", "The gap of a halide in r²SCAN+rVV10 is typically 25 to 35% too narrow, by our tests.", "With spin–orbit coupling a gap in r²SCAN+rVV10 is usually too narrow, so it needn't be nearer the real one than the gap without."], "values": {"formation_energy_eV_per_atom": -1.376, "energy_above_hull_meV_per_atom": 11, "cohesive_energy_eV_per_atom": 2.86, "band_gap_eV": 4.92, "gap_is_direct": true, "least_direct_gap_eV": 4.92, "density_g_per_cm3": 4.08, "volume_Å3_per_atom": 27.92, "magnetic_order": "none", "formation_energy_with_spin_orbit_eV_per_atom": -1.361, "band_gap_with_spin_orbit_eV": 4.58, "least_direct_gap_with_spin_orbit_eV": 4.58, "dimensions_of_bonding": 3, "is_polar": false, "nearest_neighbours_Å": {"Li–I": 2.93, "Na–I": 3.04}, "neighbours": {"Na": "6 I (4 at 3.04 and 2 at 3.14 Å) [NaI₆ octahedron]", "Li1": "6 I (1 at 2.93, 1 at 2.94 and 4 at 3.04 Å) [LiI₆ octahedron]", "Li2": "6 I (1 at 2.96, 4 at 3.04 and 1 at 3.11 Å) [LiI₆ octahedron]", "I1": "4 Na at 3.04 Å and 2 Li at 3.11 Å", "I2": "5 Li (1 at 2.93 and 4 at 3.04 Å) and 1 Na at 3.14 Å", "I3": "6 Li (1 at 2.94, 1 at 2.96 and 4 at 3.04 Å)"}, "lowest_mixture_of_other_formulas": [{"formula": "LiI", "space_group": "Fm-3m", "share_of_atoms": 0.8, "formation_energy_eV_per_atom": -1.365, "structure_is_from": "the Materials Project"}, {"formula": "NaI", "space_group": "Fm-3m", "share_of_atoms": 0.2, "formation_energy_eV_per_atom": -1.472, "structure_is_from": "the Materials Project"}], "energy_above_that_mixture_meV_per_atom": 11}, "structure": {"cell": {"a": 4.303, "c": 30.162}, "sites": [["Na", "2a", 0, 0, 0], ["Li", "4e", 0, 0, 0.2014], ["Li", "4e", 0, 0, 0.3969], ["I", "2b", 0, 0, 0.5], ["I", "4e", 0, 0, 0.1043], ["I", "4e", 0, 0, 0.2989]], "relaxed_in": "r²SCAN+rVV10", "before_relaxation": {"source": "a calculated one from the Alexandria database", "space_group": "I4/mmm", "cell": {"a": 4.358, "c": 30.434}, "sites": [["Na", "2a", 0, 0, 0], ["Li", "4e", 0, 0, 0.2016], ["Li", "4e", 0, 0, 0.3961], ["I", "2b", 0, 0, 0.5], ["I", "4e", 0, 0, 0.1052], ["I", "4e", 0, 0, 0.2986]]}}, "notes_on_the_results": {"notes": ["Through its 6 I, Na shares edges with 4 Na and 8 Li, and corners with 4 Na (Na–I–Na 180°) and 2 Li. Through its 6 I, Li1 shares edges with 12 Li, and corners with 1 Na and 5 Li (Li–I–Li 180°). Through its 6 I, Li2 shares edges with 4 Na and 8 Li, and corners with 6 Li (Li–I–Li 179 to 180°).", "The relaxed crystal is itself among the listed phases, one from Alexandria.", "No moments survive from a start with parallel spins.", "The band gap is direct, at Γ."], "on_the_method": {"known_error": "On compounds with a large volume per atom in our tests, it missed measured formation enthalpies by 0.06 eV per atom and volumes by 1.7% on average. Its competing phases and elements may have used any of our builds. Put on one zero, their energies agreed within 0.13 meV per atom in nine of ten, but about one magnetic run in fifty ended in another state."}}, "run_times": {"relaxation_and_ground_state": ["The learned potential PET-MAD, first guess at the structure, which DFT may not use (10 atoms): 10 s on 4 vCPUs (AMD EPYC).", "Our DFT code, r²SCAN+rVV10 single point, 3 runs (10 atoms): from 13 s (144 k-points) to 21 s (49 k-points, spin-polarised) on 4 vCPUs (Intel Xeon), summing to 50 s.", "Our DFT code, r²SCAN+rVV10 relaxation (10 atoms, 49 k-points, 4 steps): 16 s on 4 vCPUs (Intel Xeon).", "Our DFT code, r²SCAN+rVV10 single point with band energies, 3 runs (10 atoms, 49 k-points): from 16 s (bands at 17 k-points) to 23 s (bands at 33 k-points) on 4 vCPUs (Intel Xeon), summing to 56 s.", "Our DFT code, r²SCAN+rVV10+SOC single point with band energies, 2 runs (10 atoms, 25 k-points): 4 s (bands at 8 k-points) and 8 s (with a search for the band edges over many further k-points) on 16 vCPUs.", "Together these used 12 vCPU-minutes."]}}